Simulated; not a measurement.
{"formula": "ZnSeO3", "space_group": "Pnma", "property": "infrared spectrum", "method": {"name": "r²SCAN, from the harmonic vibrations at Γ and the Born charges", "program": "dft", "known_error": "In our tests of r²SCAN on 200 measured infrared and Raman lines of 41 crystals, half of the frequencies were within 1.6% and nine in ten within 7%, soft ones worst, but no intensity was compared with a measurement."}, "notes": ["By symmetry, the optical modes are 7Ag + 5B1g + 7B2g + 5B3g, seen in Raman spectra alone; 9B1u + 7B2u + 9B3u, seen in infrared spectra alone; and 8Au, seen in neither.", "Only a few kinds of bond are examined in naming a mode's motion, so it may also stretch others.", "The lines are at their harmonic, transverse frequencies. Stability away from Γ wasn't calculated. Intensities are areas, averaged over directions and for a mole of the formula as it's written. A relative one has the largest as 100, and is null where symmetry forbids the line. Brackets give the direction of the field that is absorbed. Only the main shares of the kinetic energy are given.", "The remaining notes are on the crystal's structure and ground state.", "A real form can lie above another if it is made at high pressure or temperature. DFT can also misrank two forms, as r²SCAN puts rutile above anatase, and hcp Co above bcc.", "The gap in r²SCAN is typically 20 to 30% too narrow, by our tests."], "caution": "Some of these results are doubtful; see the notes after them.", "structure": {"cell": {"a": 5.929, "b": 7.661, "c": 5.046}, "sites": [["Zn", "4a", 0, 0, 0], ["Se", "4c", 0.0271, 0.25, 0.484], ["O", "4c", 0.0743, 0.25, 0.8203], ["O", "8d", 0.1878, 0.0777, 0.3679]], "relaxed_in": "r²SCAN", "starting_structure": "a calculated one from the Materials Project"}, "values": {"infrared_active_lines": 25, "strongest_line_cm-1": 646, "its_intensity_km_per_mol": 680, "total_intensity_km_per_mol": 2928, "highest_polar_longitudinal_frequency_cm-1": 798, "lines": [{"frequency_cm-1": 89, "symmetry": "B3u (∥ a)", "relative_intensity": 1, "raman_active": false, "kinetic_energy": "Zn 76%, Se 21%"}, {"frequency_cm-1": 97, "symmetry": "B2u (∥ b)", "relative_intensity": 0, "raman_active": false, "kinetic_energy": "Zn 91%"}, {"frequency_cm-1": 97, "symmetry": "B1u (∥ c)", "relative_intensity": 12, "raman_active": false, "kinetic_energy": "Zn 57%, Se 28%"}, {"frequency_cm-1": 98, "symmetry": "Au", "relative_intensity": null, "raman_active": false, "kinetic_energy": "Zn 80%, Se 16%"}, {"frequency_cm-1": 116, "symmetry": "Au", "relative_intensity": null, "raman_active": false, "kinetic_energy": "Zn 99%"}, {"frequency_cm-1": 124, "symmetry": "B2u (∥ b)", "relative_intensity": 0, "raman_active": false, "kinetic_energy": "Zn 84%"}, {"frequency_cm-1": 132, "symmetry": "Ag", "relative_intensity": null, "raman_active": true, "kinetic_energy": "Se 72%, O 28%", "motion": "shifts SeO₃ groups"}, {"frequency_cm-1": 136, "symmetry": "B3g", "relative_intensity": null, "raman_active": true, "kinetic_energy": "Se 69%, O 31%", "motion": "shifts SeO₃ groups"}, {"frequency_cm-1": 140, "symmetry": "Au", "relative_intensity": null, "raman_active": false, "kinetic_energy": "Zn 58%, Se 31%"}, {"frequency_cm-1": 152, "symmetry": "B2g", "relative_intensity": null, "raman_active": true, "kinetic_energy": "Se 72%, O 28%", "motion": "shifts SeO₃ groups"}, {"frequency_cm-1": 152, "symmetry": "B1u (∥ c)", "relative_intensity": 5, "raman_active": false, "kinetic_energy": "Zn 80%"}, {"frequency_cm-1": 161, "symmetry": "B2u (∥ b)", "relative_intensity": 36, "raman_active": false, "kinetic_energy": "Zn 58%, O 35%"}, {"frequency_cm-1": 163, "symmetry": "B1g", "relative_intensity": null, "raman_active": true, "kinetic_energy": "Se 68%, O 32%", "motion": "shifts SeO₃ groups"}, {"frequency_cm-1": 165, "symmetry": "B3u (∥ a)", "relative_intensity": 8, "raman_active": false, "kinetic_energy": "Zn 73%, Se 22%"}, {"frequency_cm-1": 166, "symmetry": "B1u (∥ c)", "relative_intensity": 20, "raman_active": false, "kinetic_energy": "Zn 75%"}, {"frequency_cm-1": 171, "symmetry": "Ag", "relative_intensity": null, "raman_active": true, "kinetic_energy": "Se 59%, O 41%", "motion": "shifts SeO₃ groups"}, {"frequency_cm-1": 185, "symmetry": "Au", "relative_intensity": null, "raman_active": false, "kinetic_energy": "O 50%, Se 27%, Zn 23%", "motion": "shifts SeO₃ groups"}, {"frequency_cm-1": 196, "symmetry": "B3u (∥ a)", "relative_intensity": 5, "raman_active": false, "kinetic_energy": "Zn 59%, Se 24%, O 17%"}, {"frequency_cm-1": 200, "symmetry": "Au", "relative_intensity": null, "raman_active": false, "kinetic_energy": "O 72%, Zn 22%", "motion": "turns SeO₃ groups"}, {"frequency_cm-1": 207, "symmetry": "B2g", "relative_intensity": null, "raman_active": true, "kinetic_energy": "Se 79%, O 21%", "motion": "shifts SeO₃ groups"}, {"frequency_cm-1": 217, "symmetry": "B3u (∥ a)", "relative_intensity": 6, "raman_active": false, "kinetic_energy": "Zn 39%, O 36%, Se 25%", "motion": "shifts SeO₃ groups"}, {"frequency_cm-1": 228, "symmetry": "B1u (∥ c)", "relative_intensity": 2, "raman_active": false, "kinetic_energy": "O 42%, Se 39%, Zn 19%"}, {"frequency_cm-1": 234, "symmetry": "B1g", "relative_intensity": null, "raman_active": true, "kinetic_energy": "O 96%", "motion": "turns SeO₃ groups"}, {"frequency_cm-1": 236, "symmetry": "Ag", "relative_intensity": null, "raman_active": true, "kinetic_energy": "O 82%, Se 18%", "motion": "turns SeO₃ groups"}, {"frequency_cm-1": 247, "symmetry": "B2u (∥ b)", "relative_intensity": 4, "raman_active": false, "kinetic_energy": "O 68%, Zn 19%", "motion": "turns SeO₃ groups"}, {"frequency_cm-1": 269, "symmetry": "B2g", "relative_intensity": null, "raman_active": true, "kinetic_energy": "O 90%", "motion": "turns SeO₃ groups"}, {"frequency_cm-1": 282, "symmetry": "B3g", "relative_intensity": null, "raman_active": true, "kinetic_energy": "O 100%", "motion": "turns SeO₃ groups"}, {"frequency_cm-1": 285, "symmetry": "B3u (∥ a)", "relative_intensity": 2, "raman_active": false, "kinetic_energy": "O 72%, Se 16%", "motion": "turns SeO₃ groups"}, {"frequency_cm-1": 291, "symmetry": "B1u (∥ c)", "relative_intensity": 8, "raman_active": false, "kinetic_energy": "O 54%, Zn 33%", "motion": "turns SeO₃ groups"}, {"frequency_cm-1": 298, "symmetry": "B1g", "relative_intensity": null, "raman_active": true, "kinetic_energy": "O 92%", "motion": "turns SeO₃ groups"}, {"frequency_cm-1": 307, "symmetry": "Au", "relative_intensity": null, "raman_active": false, "kinetic_energy": "O 81%, Zn 16%", "motion": "turns SeO₃ groups"}, {"frequency_cm-1": 308, "symmetry": "B2u (∥ b)", "relative_intensity": 8, "raman_active": false, "kinetic_energy": "O 81%", "motion": "turns SeO₃ groups"}, {"frequency_cm-1": 360, "symmetry": "B1u (∥ c)", "relative_intensity": 8, "raman_active": false, "kinetic_energy": "O 86%", "motion": "bends SeO₃ groups"}, {"frequency_cm-1": 374, "symmetry": "Ag", "relative_intensity": null, "raman_active": true, "kinetic_energy": "O 88%", "motion": "bends SeO₃ groups"}, {"frequency_cm-1": 379, "symmetry": "B3u (∥ a)", "relative_intensity": 8, "raman_active": false, "kinetic_energy": "O 85%", "motion": "bends SeO₃ groups"}, {"frequency_cm-1": 394, "symmetry": "B3g", "relative_intensity": null, "raman_active": true, "kinetic_energy": "O 94%", "motion": "bends SeO₃ groups"}, {"frequency_cm-1": 396, "symmetry": "B1g", "relative_intensity": null, "raman_active": true, "kinetic_energy": "O 100%", "motion": "bends SeO₃ groups"}, {"frequency_cm-1": 402, "symmetry": "B3g", "relative_intensity": null, "raman_active": true, "kinetic_energy": "O 94%", "motion": "turns SeO₃ groups"}, {"frequency_cm-1": 406, "symmetry": "Au", "relative_intensity": null, "raman_active": false, "kinetic_energy": "O 98%", "motion": "bends SeO₃ groups"}, {"frequency_cm-1": 406, "symmetry": "B2g", "relative_intensity": null, "raman_active": true, "kinetic_energy": "O 95%", "motion": "bends SeO₃ groups"}, {"frequency_cm-1": 433, "symmetry": "Ag", "relative_intensity": null, "raman_active": true, "kinetic_energy": "O 88%", "motion": "bends SeO₃ groups"}, {"frequency_cm-1": 449, "symmetry": "B2u (∥ b)", "relative_intensity": 23, "raman_active": false, "kinetic_energy": "O 94%", "motion": "bends SeO₃ groups"}, {"frequency_cm-1": 454, "symmetry": "B3u (∥ a)", "relative_intensity": 35, "raman_active": false, "kinetic_energy": "O 85%", "motion": "bends SeO₃ groups"}, {"frequency_cm-1": 464, "symmetry": "B1u (∥ c)", "relative_intensity": 15, "raman_active": false, "kinetic_energy": "O 87%", "motion": "bends SeO₃ groups"}, {"frequency_cm-1": 491, "symmetry": "B2g", "relative_intensity": null, "raman_active": true, "kinetic_energy": "O 93%", "motion": "bends SeO₃ groups"}, {"frequency_cm-1": 642, "symmetry": "B3g", "relative_intensity": null, "raman_active": true, "kinetic_energy": "O 81%, Se 19%", "motion": "stretches Se–O antisymmetrically"}, {"frequency_cm-1": 646, "symmetry": "B2u (∥ b)", "relative_intensity": 100, "raman_active": false, "kinetic_energy": "O 85%, Se 15%", "motion": "stretches Se–O antisymmetrically"}, {"frequency_cm-1": 652, "symmetry": "Ag", "relative_intensity": null, "raman_active": true, "kinetic_energy": "O 82%, Se 18%", "motion": "stretches Se–O antisymmetrically"}, {"frequency_cm-1": 670, "symmetry": "Au", "relative_intensity": null, "raman_active": false, "kinetic_energy": "O 84%, Se 15%", "motion": "stretches Se–O antisymmetrically"}, {"frequency_cm-1": 672, "symmetry": "B1u (∥ c)", "relative_intensity": 90, "raman_active": false, "kinetic_energy": "O 82%, Se 18%", "motion": "stretches Se–O antisymmetrically"}, {"frequency_cm-1": 679, "symmetry": "B2g", "relative_intensity": null, "raman_active": true, "kinetic_energy": "O 84%, Se 16%", "motion": "stretches Se–O antisymmetrically"}, {"frequency_cm-1": 686, "symmetry": "B3u (∥ a)", "relative_intensity": 3, "raman_active": false, "kinetic_energy": "O 81%, Se 19%", "motion": "stretches Se–O antisymmetrically"}, {"frequency_cm-1": 741, "symmetry": "B1g", "relative_intensity": null, "raman_active": true, "kinetic_energy": "O 81%, Se 19%", "motion": "stretches Se–O antisymmetrically"}, {"frequency_cm-1": 750, "symmetry": "Ag", "relative_intensity": null, "raman_active": true, "kinetic_energy": "O 90%", "motion": "stretches Se–O symmetrically"}, {"frequency_cm-1": 752, "symmetry": "B2g", "relative_intensity": null, "raman_active": true, "kinetic_energy": "O 90%", "motion": "stretches Se–O symmetrically"}, {"frequency_cm-1": 757, "symmetry": "B3u (∥ a)", "relative_intensity": 31, "raman_active": false, "kinetic_energy": "O 90%", "motion": "stretches Se–O symmetrically"}, {"frequency_cm-1": 785, "symmetry": "B1u (∥ c)", "relative_intensity": 0, "raman_active": false, "kinetic_energy": "O 89%", "motion": "stretches Se–O symmetrically"}]}, "ground_state": {"method": "r²SCAN", "program": "dft", "energy_above_hull_meV_per_atom": 44, "magnetic_order": "none"}, "notes_on_the_results": {"notes": ["The second strongest line, at 672 cm⁻¹, is 90% as strong as the strongest, so a small error could make them change places.", "The Born charges, as means over directions and each element's atoms, are 2.60 for Zn, 3.09 for Se and −1.90 for O. A line's dipole needn't follow from the mean Born charges, since their principal values run from 2.10 to 3.65 for Se and from −2.85 to −1.17 for O.", "The remaining notes are on the crystal's structure and ground state.", "The crystal lies 44 meV per atom above another structure of this formula, a measured one (COD 9017370) in space group Pbca."]}, "run_times": {"this_property": ["r²SCAN DFPT Γ-point phonons, permittivity and Born charges with their ground state (20 atoms, 54 k-points, further k-points of its own for the field's response): 56 s on 16 vCPUs (AMD EPYC)."]}}